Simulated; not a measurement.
{"property": "XPS core-level shifts at a defect", "host": "SiGe, ordered as zinc blende (the real alloy is random)", "formula": "SiGe", "space_group": "F-43m", "defect": "an interstitial H next to an interstitial O", "symbol": "H_i–O_i(+1)", "charge": 1, "series": ["Core-level shifts of O in SiGe, ordered as zinc blende (the real alloy is random)", "Core-level shifts of the host's atoms around an interstitial guest next to an interstitial H in SiGe, ordered as zinc blende (the real alloy is random)"], "method": "Every value is calculated by DFT, and not measured, in the plane-wave PAW program VASP 6.6.1. The cell has 216 sites, on a lattice from r²SCAN in our DFT code, with one mean-value k-point, a cutoff of 410 eV, a finer grid for the density than usual and the PAW files Ge_GW, H, O and Si_GW. The Ge that gets a hole has Ge_d_GW instead, whose d shell is in the valence, both with the hole and without, but not in the relaxation or the table of atoms. The start is the lowest state of this charge in an earlier search of many sites, shapes and spins, in r²SCAN and HSE06. Its relaxation is in the meta-GGA r²SCAN, as a closed shell. That state's bonds, charges and core levels are used to choose at most three atoms, within 5.5 Å of the defect. On that structure, r²SCAN, the screened hybrid HSE06 and the GGA PBEsol give each one's binding energy as the difference of two total energies (ΔSCF), without and with a whole core hole. Its electron leaves the cell, the valence electrons relax, and the atoms and the other core electrons are held. The hole has no spin, and there is no spin–orbit coupling. Such an energy holds a constant of the PAW file, so only its shift is given, from a reference in the same supercell. Our own code aligns each cell with the perfect one by its far atoms' core levels, and takes out the potential of a charged defect's images, as Kumagai and Oba's point charges (Phys. Rev. B 89, 195205) in the crystal's calculated static permittivity. Bader charges are from critic2, with the smooth valence density summed in the whole density's basins, so they can differ from all-electron ones. The warm-ups start from neutral atoms' density, which in a charged cell draws a harmless warning from VASP's mixer (BRMIX).", "definitions": "A positive shift is to a higher binding energy. It's that between two peaks of one sample, with one Fermi level, in the limit of few defects. A defect that moves the Fermi level also moves all the peaks together, which isn't counted. A charged defect's own potential is counted, with no screening by free carriers or by a nearby defect of the other sign. The initial-state part is from the Kohn–Sham core level in the ground state, and the screening part is the rest, which is negative where the electrons screen the hole better than at the reference. The final state is the one that an SCF with a closed shell reached, and there are no satellites, widths or intensities. Few atoms lie beside a dilute defect, so a shift doesn't show that its peak could be seen. A small v is a vacancy.", "lab_check": "This method missed its lab check, whose mark was a mean miss of 25%. On 36 shifts of a host's atom with one or two known bonds changed, r²SCAN's mean miss was 0.63 eV, or 56% of the measured shifts' mean size (59% in HSE06 and 52% in PBEsol). Of the 34 that were measured at 0.3 eV or more, it gave 33 the right sign and 1 almost no shift, but it gave the smaller shift of Si–H in silicon the wrong sign. All are lines of O, C, Si, Ge or As, so no metal's line was checked, and none was measured at a lone defect in a bulk crystal. They are of the same bond at a surface, at an interface or in a film, where its strain, screening and charge differ. Our shift was too large in 13 of the 14 where our defect was charged (mostly O–H), and too small in 15 of the 22 where it was neutral. On 6 shifts between two forms of a guest, mostly in heavily doped or implanted samples, r²SCAN's mean miss was 2.55 eV (89%), with every sign right. Most of that miss is from two shifts in SiO₂ between forms of opposite charge, which it made about 2.5 times too large.", "known_error": "In our tests in r²SCAN, a cell about twice as large moved 35 shifts at 16 charged defects by a mean 0.02 eV (1.5% of their mean size) and at most 0.08, and 12 shifts at 6 neutral ones by a mean 0.04 eV (6%) and at most 0.15, at a deep defect in silicon. A cutoff of 600 eV with harder PAW files for the light elements moved 20 shifts by a mean 0.01 eV (0.7%). Like atoms' core levels in the perfect cells differ by up to 0.04 eV, and mostly by under 0.01, so a shift of under 0.1 eV means little. Searching 61 defects again, with three times the random moves, found a lower state at 7 of their 183 stable charges (4%).", "notes": ["H has no core level.", "With one k-point, atoms that should be alike beside a deep defect in silicon can differ in their places and shifts, and the most shifted of them is the one given. This host's narrow gap probably gives it the same error.", "In our tests on a few gas molecules, the frozen core of this PAW file for Si made Si 2p shifts about 10% larger than all-electron ΔSCF's in PySCF with bonds to F or Cl, and about 20% with bonds to O."], "lines": [{"line": "O 1s", "atom": "O1", "which": "the defect's own O", "neighbours_in_r²SCAN": "1 H at 0.98 Å, 1 Si at 1.73 Å and 1 Ge at 1.94 Å", "against": "the line of O_i(0) in the same crystal", "shift_eV": {"r²SCAN": 3.01, "HSE06": 3.07, "PBEsol": 2.78}, "agreement_between_methods": "The three methods agree on the sign. They span 0.29 eV, or 10% of their mean size.", "parts_in_r²SCAN_eV": {"initial_state": 2.67, "screening": 0.34}, "alignment_and_images_included_in_r²SCAN_eV": 0.2, "reference_sites_in_r²SCAN": [{"neighbours": "1 Si at 1.61 Å and 1 Ge at 1.80 Å"}]}, {"line": "Si 2p", "atom": "Si3", "which": "the Si whose bonds the defect changes most, or one of several such, which is on or near a site of its own, 1.7 Å from the nearest part of the defect", "neighbours_in_r²SCAN": "1 O at 1.73 Å and 3 Ge at 2.37 to 2.39 Å", "against": "the line of Si in the perfect crystal", "shift_eV": {"r²SCAN": 1.12, "HSE06": 1.13, "PBEsol": 1.0}, "agreement_between_methods": "The three methods agree on the sign. They span 0.13 eV, or 12% of their mean size.", "parts_in_r²SCAN_eV": {"initial_state": 0.9, "screening": 0.22}, "alignment_and_images_included_in_r²SCAN_eV": 0.21, "reference_sites_in_r²SCAN": [{"neighbours": "4 Ge at 2.40 Å", "Bader_charge_e": 0.35}]}, {"line": "Ge 2p", "atom": "Ge4", "which": "the Ge whose bonds the defect changes most, or one of several such, which is on or near a site of its own, 1.9 Å from the nearest part of the defect", "neighbours_in_r²SCAN": "1 O at 1.94 Å and 3 Si at 2.36 to 2.39 Å", "against": "the line of Ge in the perfect crystal", "shift_eV": {"r²SCAN": 1.04, "HSE06": 1.1, "PBEsol": 0.9}, "agreement_between_methods": "The three methods agree on the sign. They span 0.20 eV, or 20% of their mean size.", "parts_in_r²SCAN_eV": {"initial_state": 0.9, "screening": 0.14}, "alignment_and_images_included_in_r²SCAN_eV": 0.21, "reference_sites_in_r²SCAN": [{"neighbours": "4 Si at 2.40 Å", "Bader_charge_e": -0.35}]}], "structure_in_r²SCAN": {"shape": "One O lies between the sites, with 1 H at 0.98 Å, 1 Si at 1.73 Å and 1 Ge at 1.94 Å. One H lies between the sites, with 1 O at 0.98 Å, 3 Si at 2.25 to 2.68 Å and 3 Ge at 2.38 to 2.66 Å. Those two atoms are 0.98 Å apart. Of the host's other atoms, these have drawn apart: Ge–Si from 2.40 to 3.52 Å.", "largest_force_eV_per_Å": 0.02, "triplet_above_the_closed_shell_at_this_structure_and_k_point_eV": 1.06, "nearest_and_most_shifted_atoms": {"columns": "atom, x, y and z (Å from the defect's middle), and initial-state shift (eV; Ge 2p, O 1s and Si 2p) from its own site in the perfect crystal, or for one of the defect's own atoms from its reference. The initial-state shifts of Ge are rough here, with the d shell frozen, which has moved them by up to 0.6 eV, or more than their size", "rows": ["O1 0.369 -0.006 -0.323 +2.67", "H2 -0.368 0.006 0.323 –", "Si3 1.702 0.891 0.315 +0.90", "Ge4 -0.279 -1.158 -1.750 +0.93", "Ge5 0.138 2.189 1.567 +0.18", "Si6 -1.459 -2.354 -0.045 +0.28", "Ge7 -2.684 -0.785 1.358 +0.44", "Si8 -1.275 0.619 2.775 +0.37", "Si9 -1.420 0.587 -2.898 +0.25", "Ge10 2.945 -0.769 1.474 +0.16", "Ge11 2.883 2.027 -1.399 +0.26", "Ge12 -2.680 1.968 -1.373 +0.35", "Si13 -1.282 3.378 0.017 +0.30", "Si14 1.513 -2.246 -2.836 +0.32", "Si15 1.460 -2.156 2.767 +0.30", "Ge16 0.076 -3.563 1.373 +0.32"]}, "references": {"O_i(0)": "One O lies between the sites, with 1 Si at 1.61 Å and 1 Ge at 1.80 Å. Of the host's other atoms, these have drawn apart: Ge–Si from 2.40 to 3.29 Å."}, "primitive_cell_Å": ["2.7734 -2.7734 0.0000", "-2.7734 0.0000 -2.7734", "2.7734 2.7734 0.0000"], "supercell_matrix": [[3, 6, 3], [3, 0, 3], [3, 0, -3]], "nearest_image_Å": 16.6}, "run_times": ["r²SCAN relaxation in VASP, with core levels and a triplet's single point, 2 runs (217 to 218 atoms): 2,830 to 3,457 s each on 16 vCPUs (AMD EPYC).", "r²SCAN relaxation of the perfect cell in VASP, with core levels (216 atoms): 697 s on 16 vCPUs (AMD EPYC).", "r²SCAN single point in VASP, and its Bader charges in critic2, 3 runs (216 to 218 atoms): 859 to 1,394 s each on 16 vCPUs (AMD EPYC, Intel Xeon).", "r²SCAN single points without a core hole and with each, in VASP, from a semilocal warm-up, 5 runs (216 to 218 atoms): 925 to 1,491 s each on 16 vCPUs (AMD EPYC, Intel Xeon).", "HSE06 single point without a core hole, in VASP, from a semilocal warm-up, 5 runs (216 to 218 atoms): 1,631 to 2,067 s each on 16 vCPUs (AMD EPYC, Intel Xeon).", "HSE06 single point with a core hole, in VASP, from a semilocal warm-up, 6 runs (216 to 218 atoms): 1,536 to 2,789 s each on 16 vCPUs (AMD EPYC).", "PBEsol single points without a core hole and with each, in VASP, from a semilocal warm-up, 5 runs (216 to 218 atoms): 280 to 812 s each on 16 vCPUs (AMD EPYC, Intel Xeon).", "PBEsol single point without a core hole, in VASP, from a semilocal warm-up (216 atoms): 227 s on 16 vCPUs (Intel Xeon)."]}